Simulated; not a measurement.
{"formula": "ZrV6Sn4", "space_group": "R-3m", "property": "relaxed structure and formation energy", "method": {"name": "r²SCAN", "program": "dft", "known_error": "On magnetic metals in our tests, it missed measured formation enthalpies by 0.08 eV per atom and volumes by 2% on average. Its competing phases and elements may have used any of our builds. Put on one zero, their energies agreed within 0.13 meV per atom in nine of ten, but about one magnetic run in fifty ended in another state."}, "notes": ["A learned potential took the relaxation's first steps, and DFT finished it. No distortion of lower symmetry was looked for, except any that an order of spins or orbitals brings, so the crystal may be unstable against one.", "The values with spin–orbit coupling rest on a further run, with no atom moved and the spins started along c. All the others leave it out.", "The hull is built from a list of measured and predicted phases of these elements, in the same method. Most of those were relaxed by a learned potential and then loosely by DFT, which in a few left the potential's cell as it was.", "In our tests the cohesive energies of 22 transition metals missed by 0.4 eV per atom on average, and a compound carries its elements' errors in proportion.", "The states at the Fermi level are averaged over about 0.1 eV.", "A label such as Sn1 counts that element's sites, in the structure's order.", "The formation energy is relative to ω-Zr (lower in r²SCAN than its usual form), bcc V and grey Sn.", "Our list of phases has no other structure of this formula, so none was compared.", "r²SCAN puts grey tin, the reference for Sn, about 0.1 eV per atom too far below white tin, the metal (against the real difference in Mehl et al., arXiv:2010.07168). So a metal's formation energy can be about 0.1 eV too high for each Sn atom, as our fit to measured intermetallics also finds, with a wide scatter. That changes its energy above the hull only where elemental Sn is a competing phase.", "r²SCAN can give a metal moments that are too large, or that the real one lacks, and can choose the wrong order."], "caution": "Some of these results are doubtful; see the notes after them.", "values": {"formation_energy_eV_per_atom": -0.211, "energy_above_hull_meV_per_atom": 39, "cohesive_energy_eV_per_atom": 4.46, "band_gap_eV": 0.0, "states_at_fermi_level_per_eV_per_atom": 0.44, "unenhanced_sommerfeld_coefficient_mJ_per_K2_per_mol_of_atoms": 1.05, "density_g_per_cm3": 7.57, "volume_Å3_per_atom": 17.38, "magnetic_order": "ferrimagnetic", "kind_of_order_is_decided_in_this_method": false, "net_moment_μB_per_formula_unit": 0.34, "formation_energy_with_spin_orbit_eV_per_atom": -0.211, "band_gap_with_spin_orbit_eV": 0.0, "states_at_fermi_level_with_spin_orbit_per_eV_per_atom": 0.44, "dimensions_of_bonding": 3, "is_polar": false, "nearest_neighbours_Å": {"V–V": 2.52, "V–Sn": 2.74, "Zr–Sn": 2.84}, "neighbours": {"Zr": "8 Sn (2 at 2.84 and 6 at 3.18 Å)", "V": "6 V (2 at 2.52, 2 at 2.98 and 2 at 3.04 Å) and 5 Sn at 2.74 to 2.82 Å", "Sn1": "9 V (3 at 2.74 and 6 at 2.81 Å) and 1 Zr at 2.84 Å", "Sn2": "6 V (3 at 2.80 and 3 at 2.82 Å), 3 Zr at 3.18 Å and 3 Sn at 3.18 Å"}, "shortest_distances_of_other_pairs_Å": {"Zr–V": 3.6}, "lowest_mixture_of_other_formulas": [{"formula": "V2Sn", "space_group": "I4/mmm", "share_of_atoms": 0.744, "formation_energy_eV_per_atom": -0.17, "structure_is_from": "OQMD"}, {"formula": "Zr5Sn4", "space_group": "P6_3/mcm", "share_of_atoms": 0.149, "formation_energy_eV_per_atom": -0.65, "structure_is_from": "the Materials Project"}, {"formula": "ZrV6Sn6", "space_group": "P6/mmm", "share_of_atoms": 0.107, "formation_energy_eV_per_atom": -0.241, "structure_is_by_analogy": true}], "energy_above_that_mixture_meV_per_atom": 39}, "structure": {"cell": {"a": 5.504, "c": 21.868}, "sites": [["Zr", "3a", 0, 0, 0], ["V", "18h", 0.1528, 0.8472, 0.4391], ["Sn", "6c", 0, 0, 0.13], ["Sn", "6c", 0, 0, 0.3295]], "relaxed_in": "r²SCAN", "before_relaxation": {"source": "a calculated one from the Open Quantum Materials Database", "space_group": "R-3m", "cell": {"a": 5.509, "c": 21.778}, "sites": [["Zr", "3a", 0, 0, 0], ["V", "18h", 0.147, 0.853, 0.4395], ["Sn", "6c", 0, 0, 0.1311], ["Sn", "6c", 0, 0, 0.3279]]}}, "notes_on_the_results": {"notes": ["The magnetic order is undecided, since the lowest states are too close to rank with confidence.", "In its magnetic order, a distortion strains the crystal by up to 0.4% and shifts atoms by up to 0.03 Å, which is averaged out in the structure that is given."]}, "run_times": {"relaxation_and_ground_state": ["The learned potential PET-OMat, first guess at the structure, which DFT may not use (11 atoms): 12 s on 4 vCPUs (Intel Xeon).", "r²SCAN single point, 7 runs (11 atoms): from 10 s (245 k-points, light settings) to 27 s (245 k-points, spin-polarised, light settings) on 4 vCPUs (AMD EPYC), summing to 1.9 min.", "r²SCAN single point, 14 runs (spin-polarised): from 11 s (11 atoms, 245 k-points, light settings) to 59 s (22 atoms, 128 k-points, light settings) on 16 vCPUs (AMD EPYC), summing to 6.4 min.", "r²SCAN relaxation, 4 runs (11 atoms, 196 k-points): from 8 s (6 steps) to 55 s (spin-polarised, 7 steps) on 16 vCPUs (AMD EPYC), summing to 87 s.", "r²SCAN single point (11 atoms, 4×4×4 k-mesh, spin-polarised): 62 s on 4 vCPUs (AMD EPYC).", "r²SCAN single point with band energies (11 atoms, 486 k-points, bands at 320 k-points, spin-polarised): 31 s on 16 vCPUs (AMD EPYC).", "r²SCAN single point with density of states (11 atoms, 98 k-points, 784-point k-mesh for the density of states, spin-polarised): 22 s on 16 vCPUs (AMD EPYC).", "r²SCAN+SOC single point with density of states (11 atoms, 98 k-points, 784-point k-mesh for the density of states): 84 s on 16 vCPUs (AMD EPYC).", "Together these used 2.9 vCPU-hours."]}}